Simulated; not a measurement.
{"formula": "GaSiTe3", "space_group": "C2/m", "property": "electric field gradients and quadrupole couplings", "method": {"name": "r²SCAN+rVV10", "program": "dft", "known_error": "In our tests on 74 crystals, 83 quadrupole couplings of various elements lay typically 10% from the measured ones, and within 25% four times in five, though small ones can be far off."}, "notes": ["The gradients are for atoms at rest. Vzz is the tensor's principal value of largest size. A coupling is the size of eQVzz/h, for the isotope's tabulated quadrupole moment Q (Stone, IAEA, INDC(NDS)-0833, 2021). A site's number counts its element's sites in the structure's order.", "Spin–orbit coupling is left out, which can move the gradients at and beside Te. In our tests it moved some heavy elements' by next to nothing, and Bi's in Bi₂Se₃ by over half."], "caution": "Some of these results are doubtful; see the notes after them.", "values": {"sites": {"Ga": {"Vzz_1e21_V_per_m2": -4.28, "asymmetry": 0.02, "Vzz_axis": "towards a neighbouring Ga", "isotope": "69Ga", "quadrupole_coupling_size_MHz": 17.7, "highest_NQR_line_MHz": 8.84}, "Si": {"Vzz_1e21_V_per_m2": -0.31, "asymmetry": 0.99}, "Te1": {"Vzz_1e21_V_per_m2": -62.1, "asymmetry": 0.43}, "Te2": {"Vzz_1e21_V_per_m2": 32.9, "asymmetry": 0.35}, "Te3": {"Vzz_1e21_V_per_m2": 33.5, "asymmetry": 0.36}}}, "structure": {"cell": {"a": 15.158, "b": 3.913, "c": 10.508, "beta": 98.85}, "sites": [["Ga", "4i", 0.0742, 0, 0.4666], ["Si", "4i", 0.4118, 0, 0.198], ["Te", "4i", 0.135, 0, 0.9516], ["Te", "4i", 0.3229, 0, 0.3821], ["Te", "4i", 0.4222, 0, 0.7251]], "relaxed_in": "r²SCAN+rVV10", "starting_structure": "a calculated one from the Alexandria database"}, "ground_state": {"method": "r²SCAN+rVV10", "program": "dft", "energy_above_hull_meV_per_atom": 102, "magnetic_order": "none"}, "notes_on_the_results": {"notes": ["By Löwdin's projections, Ga's p orbital along the axis of Vzz holds 0.70 electrons, and the two across it 0.61 each on average. These counts move charge from anions to cations, so they compare only between sites with like neighbours, and to about 0.03 electron. In our tests an imbalance of under 0.2 electron followed the gradient poorly.", "Where the asymmetry is near 1, Vzz's sign and axis say little.", "The remaining notes are on the crystal's structure and ground state.", "Another structure of this formula, one built by analogy with a form of AlSiTe₃, in space group P-31m, lies 51 meV per atom below the crystal.", "In r²SCAN+rVV10, a gap as narrow as this crystal's is often half the real one, or less."]}, "run_times": {"this_property": ["r²SCAN+rVV10 single point with electric field gradients (10 atoms, 120 k-points): 19 s on 4 vCPUs (AMD EPYC).", "r²SCAN+rVV10 single point (10 atoms, 120 k-points): 38 s on 4 vCPUs (Intel Xeon).", "Together these used 3.8 vCPU-minutes."]}}